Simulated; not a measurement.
{"formula": "C7H14Br2O3", "space_group": "Pmn2_1", "property": "relaxed structure and formation energy", "method": {"name": "r²SCAN+rVV10", "program": "dft", "known_error": "On molecular and organic crystals with hydrogen in our tests, none with a Hubbard U, it put 14 formation energies 0.1 eV per atom below their measured enthalpies, and made volumes 5% too small, on average. Its competing phases and elements may have used any of our builds. Put on one zero, their energies agreed within 0.13 meV per atom in nine of ten, but about one magnetic run in fifty ended in another state."}, "notes": ["The hull is built from a list of measured and predicted phases of these elements, in the same method. Most of those were relaxed by a learned potential and then loosely by DFT, which in a few left the potential's cell as it was.", "The formation energy leaves out zero-point energy, which matters with so much hydrogen.", "The cohesive energy is relative to free atoms, and not to free molecules.", "An organic compound can lie far above the hull and still keep, since its bonds change only over high barriers.", "The groups are judged by their atoms' distances, and leave out bonds to metals.", "A label such as C1 counts that element's sites, in the structure's order.", "The formation energy is relative to graphite, H₂ molecules, O₂ molecules and solid Br₂.", "Our list of phases has no other structure of this formula, so none was compared.", "In a crystal of molecules, the gap in r²SCAN+rVV10 was typically 35 to 45% narrower than by G₀W₀ in our tests."], "values": {"formation_energy_eV_per_atom": -0.337, "energy_above_hull_meV_per_atom": 183, "cohesive_energy_eV_per_atom": 4.11, "band_gap_eV": 4.4, "gap_is_direct": false, "least_direct_gap_eV": 4.8, "density_g_per_cm3": 1.92, "volume_Å3_per_atom": 10.17, "magnetic_order": "none", "covalent_groups_of_non_metals_per_formula_unit": {"CH2Br2": 1, "C6H12O3": 1}, "dimensions_of_bonding": 0, "is_polar": true, "nearest_neighbours_Å": {"C–H": 1.08, "C–O": 1.42, "C–Br": 1.94}, "neighbours": {"C1": "2 H at 1.08 and 1.09 Å (114° apart) and 2 Br at 1.94 Å (Br–C–Br 112°)", "C2 and C4": "1 H at 1.10 Å, 2 O at 1.42 Å and 1 C at 1.50 Å", "C3 and C5": "3 H at 1.09 Å and 1 C at 1.50 Å", "H1, H2, H3, H4, H5, H6, H7, H8 and H9": "1 C at 1.08 to 1.10 Å", "O1 and O2": "2 C at 1.42 Å (109 to 110° apart)", "Br": "1 C at 1.94 Å"}, "lowest_mixture_of_other_formulas": [{"formula": "CH4", "space_group": "I-43m", "share_of_atoms": 0.288, "formation_energy_eV_per_atom": -0.258, "structure_is_from": "the Materials Project"}, {"formula": "(H3O)Br", "space_group": "R3m", "share_of_atoms": 0.288, "formation_energy_eV_per_atom": -0.827, "structure_is_from": "the Materials Project"}, {"formula": "(H3O)Br·2H2O", "space_group": "Cc", "share_of_atoms": 0.211, "formation_energy_eV_per_atom": -0.978, "structure_is_from": "the Materials Project"}, {"formula": "C", "share_of_atoms": 0.211}], "energy_above_that_mixture_meV_per_atom": 183}, "structure": {"cell": {"a": 11.756, "b": 10.492, "c": 4.285}, "sites": [["C", "2a", 0, 0.0495, 0], ["C", "2a", 0, 0.5922, 0.3456], ["C", "2a", 0, 0.7276, 0.2339], ["C", "4b", 0.099, 0.4016, 0.3442], ["C", "4b", 0.2036, 0.3351, 0.2291], ["H", "2a", 0, -0.0192, 0.1881], ["H", "2a", 0, 0.1478, 0.0791], ["H", "2a", 0, 0.5859, 0.6026], ["H", "2a", 0, 0.7312, -0.0206], ["H", "4b", 0.0757, 0.7762, 0.3211], ["H", "4b", 0.0946, 0.4042, 0.601], ["H", "4b", 0.2066, 0.3354, -0.0253], ["H", "4b", 0.2041, 0.2368, 0.3123], ["H", "4b", 0.2213, 0.6162, 0.8193], ["O", "2a", 0, 0.3378, 0.234], ["O", "4b", 0.0984, 0.5291, 0.2339], ["Br", "4b", 0.1369, 0.0218, 0.7568]], "relaxed_in": "r²SCAN+rVV10", "before_relaxation": {"source": "a measured one from the Crystallography Open Database", "space_group": "Pmn2_1", "cell": {"a": 12.016, "b": 10.674, "c": 4.463}, "sites": [["C", "2a", 0, 0.0661, 0], ["C", "2a", 0, 0.5909, 0.391], ["C", "2a", 0, 0.7225, 0.264], ["C", "4b", 0.0967, 0.4034, 0.3995], ["C", "4b", 0.1979, 0.3372, 0.281], ["H", "2a", 0, 0.0265, 0.196], ["H", "2a", 0, 0.1561, 0.0302], ["H", "2a", 0, 0.5945, 0.6101], ["H", "2a", 0, 0.7196, 0.047], ["H", "4b", 0.0655, 0.7672, 0.3276], ["H", "4b", 0.095, 0.404, 0.604], ["H", "4b", 0.1942, 0.3333, 0.0668], ["H", "4b", 0.2006, 0.2538, 0.3616], ["H", "4b", 0.2365, 0.6178, 0.8405], ["O", "2a", 0, 0.3404, 0.302], ["O", "4b", 0.0954, 0.5276, 0.29], ["Br", "4b", 0.1323, 0.0188, 0.7888]]}}, "measured": ["Measured at 230 K: a = 12.016 Å, b = 10.674 Å and c = 4.463 Å (Yufit et al., Crystal Growth & Design, 2014; COD 4511722). The relaxed volume is 7.7% smaller. In the measured cell, the relaxed fractional coordinates put every atom but H within 0.27 Å of its measured place, and every H within 0.52 Å. A measured place of H is often rough, above all where it was found with X-rays, which hardly see H and put it too near the atom that it is bonded to."], "notes_on_the_results": {"notes": ["DFT reaches this structure both by itself and after a learned potential has taken the relaxation's first steps. No distortion of lower symmetry was looked for, except any that an order of spins or orbitals brings, so the crystal may be unstable against one.", "Its volume ends 8% smaller than in the measured structure from which it began. The calculation leaves out thermal and zero-point expansion.", "The strongest bonds, judged by their lengths, form separate C₆H₁₂O₃ and CH₂Br₂ groups, and the shortest contact between those is H–O at 2.10 Å. Between atoms other than H it is C–O at 3.19 Å.", "No moments survive from a start with parallel spins.", "The band gap is indirect, from the zone-boundary point k = (0.5, 0.5, 0.5) to a point near k = (0, 0, 0.21). The least direct gap lies at a point near k = (0, 0, 0.38). Here k is in the reciprocal axes of the conventional cell."]}, "run_times": {"relaxation_and_ground_state": ["The learned potential PET-MAD, first guess at the structure, which DFT may not use (52 atoms): 37 s on 4 vCPUs (AMD EPYC).", "r²SCAN+rVV10 single point, 2 runs (52 atoms, 20 k-points, spin-polarised): 16 to 21 s each on 16 vCPUs (AMD EPYC).", "r²SCAN+rVV10 relaxation, 3 runs (52 atoms): from 20 s (84 k-points, 2 steps) to 28 s (20 k-points, 11 steps) on 16 vCPUs (AMD EPYC), summing to 69 s.", "r²SCAN+rVV10 single point with band energies, 2 runs (52 atoms, 20 k-points): 20 s (bands at 48 k-points) and 25 s (bands at 57 k-points) on 16 vCPUs (AMD EPYC).", "Together these used 43 vCPU-minutes."]}}